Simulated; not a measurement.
{"formula": "La6MgGe2Se14", "space_group": "P3", "property": "electronic permittivity and Born charges", "method": {"name": "HSE06 perturbation theory, with the ions held, on the structure from r²SCAN+rVV10", "program": "dft", "known_error": "In our tests of HSE06 on 19 crystals without moments, the electronic permittivity was typically 2% from the measured one, and at worst 35% too low."}, "notes": ["The indices and the reflectance, at normal incidence, hold well below the gap and above the vibrations, and the polarisability is by Clausius and Mossotti's relation. A single permittivity is a mean over directions, and the single index and the reflectance follow from the mean electronic permittivity. The principal indices are listed lowest first, and the birefringence is their spread.", "Tensors have x along a and y in the plane of a and b, and a Born tensor is that of the atom at its site's listed position, with a row for each direction of the field. An element's sites are numbered in the structure's order.", "The structure's stability wasn't tested in HSE06.", "The remaining notes are on the crystal's structure and ground state.", "The gap in r²SCAN+rVV10 is typically 20 to 30% too narrow, by our tests."], "caution": "Some of these results are doubtful; see the notes after them.", "structure": {"cell": {"a": 10.759, "c": 6.089}, "sites": [["La", "3d", 0.1294, 0.3574, 0], ["La", "3d", 0.3571, 0.2267, 0.4944], ["Mg", "1a", 0, 0, 0.7634], ["Ge", "1b", "1/3", "2/3", 0.4156], ["Ge", "1c", "2/3", "1/3", 0.9076], ["Se", "1b", "1/3", "2/3", 0.7956], ["Se", "1c", "2/3", "1/3", 0.2884], ["Se", "3d", 0.0915, 0.2482, 0.524], ["Se", "3d", 0.1016, 0.5823, 0.2638], ["Se", "3d", 0.2481, 0.159, 0.0045], ["Se", "3d", 0.5199, 0.1012, 0.758]], "relaxed_in": "r²SCAN+rVV10", "starting_structure": "a guess, made by putting other elements into another crystal's structure, and relaxing or resizing it with learned potentials"}, "values": {"electronic_permittivity": 7.26, "refractive_index": 2.69, "principal_refractive_indices": [2.683, 2.683, 2.718], "birefringence": 0.035, "reflectance_below_the_gap": 0.21, "electronic_polarisability_Å3_per_formula_unit": 98.5, "electronic_permittivity_tensor": [[7.2, 0, 0], [0, 7.2, 0], [0, 0, 7.39]], "born_charges_e": [{"site": "La1", "mean": 4.17, "tensor": [[3.82, -0.1, 0.37], [0.03, 4.78, 0.61], [0.18, 0.24, 3.91]]}, {"site": "La2", "mean": 4.18, "tensor": [[4.53, 0.34, 0.6], [0.49, 4.07, -0.08], [-0.03, -0.26, 3.96]]}, {"site": "Mg", "mean": 2.14, "tensor": [[2.22, -0.09, 0], [0.09, 2.22, 0], [0, 0, 1.99]]}, {"site": "Ge1", "mean": 2.72, "tensor": [[2.54, 0.18, 0], [-0.18, 2.54, 0], [0, 0, 3.08]]}, {"site": "Ge2", "mean": 2.7, "tensor": [[2.5, 0.19, 0], [-0.19, 2.5, 0], [0, 0, 3.1]]}, {"site": "Se1", "mean": -1.99, "tensor": [[-1.84, -0.06, 0], [0.06, -1.84, 0], [0, 0, -2.29]]}, {"site": "Se2", "mean": -2.07, "tensor": [[-1.89, -0.08, 0], [0.08, -1.89, 0], [0, 0, -2.43]]}, {"site": "Se3", "mean": -2.66, "tensor": [[-3.33, -0.15, 0.03], [-0.3, -1.85, 0.21], [-0.03, 0.18, -2.81]]}, {"site": "Se4", "mean": -2.11, "tensor": [[-2.53, 0.15, 0.3], [0.21, -2.11, -0.11], [0.32, -0.11, -1.68]]}, {"site": "Se5", "mean": -2.7, "tensor": [[-2.45, 0.84, -0.23], [0.66, -2.75, -0.31], [-0.36, -0.27, -2.88]]}, {"site": "Se6", "mean": -2.05, "tensor": [[-2.3, -0.29, 0.26], [-0.2, -2.23, 0.21], [0.25, 0.24, -1.63]]}]}, "ground_state": {"method": "r²SCAN+rVV10", "program": "dft", "energy_above_hull_meV_per_atom": 0, "magnetic_order": "none"}, "notes_on_the_results": {"notes": ["Those differ slightly, which adds to the error of any difference between the runs, and can by itself fail a check.", "The field's first k-mesh was too coarse, so HSE06's response is from a finer one."]}, "run_times": {"this_property": ["HSE06 single point (23 atoms, 9 k-points): 41 s on 16 vCPUs (Intel Xeon).", "HSE06 DFPT permittivity and Born charges with their ground state (23 atoms, 9 k-points): 21 min on 32 vCPUs (Intel Xeon).", "r²SCAN DFPT permittivity and Born charges with their ground state (23 atoms, 9 k-points): 2.7 min on 16 vCPUs (Intel Xeon).", "r²SCAN DFPT permittivity and Born charges with their ground state (23 atoms, 36 k-points, further k-points of its own for the field's response): 65 s on 16 vCPUs (Intel Xeon).", "HSE06 DFPT permittivity and Born charges with their ground state (23 atoms, 36 k-points, further k-points of its own for the field's response): 9.6 min on 32 vCPUs (Intel Xeon).", "Together these used 18 vCPU-hours."]}}